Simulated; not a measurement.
{"formula": "Rb3TlOs2O8", "space_group": "P-3m1", "property": "Mössbauer parameters", "of": {"nucleus": "189Os"}, "method": {"name": "r²SCAN", "program": "dft", "known_error": "These runs use the DFT code's usual PAW data, as the ground state did."}, "notes": ["The parameters are for atoms at rest. Velocities are for the γ ray of 36.2 keV. The coupling is eQVzz, for the ground level's tabulated quadrupole moment Q of +860 mb (Stone, IAEA, INDC(NDS)-0833, 2021).", "The hyperfine field rests on the calculated magnetic order, leaves out its orbital and dipolar parts, which can be as large, and isn't given as a value. It has hardly been tested at this nucleus, and may be several times off.", "The isomer shift is against a source of ¹⁸⁹Ir, from the density at the nucleus by a straight line that is fitted to the measured shifts of 5 sites. So few sites, none of them in an alloy, make the known error itself unsure, and three of them are complex ions, which we calculated in salts of our own choice. We haven't compared this nucleus's calculated couplings with measured ones.", "Spin–orbit coupling is left out, which can move the gradients at and beside Tl and Os. In our tests it moved some heavy elements' by next to nothing, and Bi's in Bi₂Se₃ by over half.", "The gradients are those of the magnetic state, whose order, uneven filling of the orbitals or slight distortion can give a site a gradient or an asymmetry that the structure's symmetry forbids.", "The gradient at Os depends on how its open d shell is filled, which spin–orbit coupling, left out here, can change. In our tests on four salts of Fe with nearly degenerate d orbitals, the splittings were mostly 1.6 to 3 times too large.", "The remaining notes are on the crystal's structure and ground state.", "With spin–orbit coupling a gap in r²SCAN is usually too narrow, so it needn't be nearer the real one than the gap without.", "The magnetic orders were compared without spin–orbit coupling, which is strong on Os, and can change which is lowest.", "r²SCAN can choose the wrong magnetic order, or give one to a crystal that really has none."], "caution": "The crystal's structure or ground state is in some doubt; see the notes after the results.", "structure": {"cell": {"a": 6.288, "c": 8.256}, "sites": [["Rb", "1a", 0, 0, 0], ["Rb", "2d", "1/3", "2/3", 0.3472], ["Tl", "1b", 0, 0, 0.5], ["Os", "2d", "1/3", "2/3", 0.8071], ["O", "2d", "1/3", "2/3", 0.0208], ["O", "6i", 0.1819, 0.8181, 0.7188]], "relaxed_in": "r²SCAN", "starting_structure": "a calculated one from the Alexandria database"}, "values": {"sites": {"Os": {"isomer_shift_mm_per_s": -1.55, "quadrupole_coupling_mm_per_s": -1.77, "Vzz_1e21_V_per_m2": -2.48, "asymmetry": 0.12, "Vzz_axis": "along c (towards a neighbouring O)", "contact_hyperfine_field_T": null}}}, "ground_state": {"method": "r²SCAN", "program": "dft", "energy_above_hull_meV_per_atom": 79, "magnetic_order": "antiferromagnetic"}, "notes_on_the_results": {"notes": ["At Os the calculation gives a contact hyperfine field of size 64.7 T.", "By Löwdin's projections in the DFT code, Os's d orbitals hold 5.73 electrons, and dxy + dx²−y² − (dxz + dyz)/2 − dz² is +0.22, with z along the axis of Vzz. These counts move charge from anions to cations, so they compare only between sites with like neighbours, and to about 0.03 electron. A positive imbalance makes Vzz more positive, but uneven p orbitals, which aren't counted, often outweigh it.", "The remaining notes are on the crystal's structure and ground state.", "Without a U, the gap in r²SCAN of a compound with moments on an open d shell can be several times too narrow."]}, "run_times": {"this_property": ["r²SCAN single point with electric field gradients (28 atoms, 72 k-points, spin-polarised): 50 s on 16 vCPUs (Intel Xeon).", "r²SCAN single point (28 atoms, 72 k-points, spin-polarised): 68 s on 16 vCPUs (Intel Xeon).", "Together these used 31 vCPU-minutes."]}}